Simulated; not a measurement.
{"formula": "Sn(OH)Br", "space_group": "C2/m", "property": "spin–orbit splittings at the band edges", "method": {"name": "r²SCAN with spin–orbit coupling", "program": "dft", "known_error": "In our tests on 11 semiconductors with no atom heavier than tellurium, r²SCAN's split-off energies were typically 5% under the measured ones (in Carrier and Wei, arXiv:cond-mat/0403409), while its gaps are usually too narrow, and its spin splittings have had only one test against measurement (Sakano et al., arXiv:1205.3005)."}, "notes": ["The bands, and so the gap, were made self-consistent with spin–orbit coupling, with no atom moved.", "The crystal has an inversion, which with time reversal keeps every level twofold, so no band's spins are split.", "Coordinates of k are in the reciprocal axes of the conventional cell.", "The remaining notes are on the crystal's structure and ground state.", "The gap in r²SCAN+rVV10 is typically 20 to 30% too narrow, by our tests."], "values": {"r²SCAN_gap_without_the_coupling_eV": 2.4, "r²SCAN_gap_with_the_coupling_eV": 2.36, "valence_top_at": "near k = (0.99, 0.1, −0.28)", "conduction_bottom_at": "near k = (0.94, 0, −0.6)", "valence_spin_splitting_meV": 0, "valence_spin_splitting_coefficient_α_eV_Å": 0, "conduction_spin_splitting_meV": 0, "conduction_spin_splitting_coefficient_α_eV_Å": 0}, "structure": {"cell": {"a": 11.318, "b": 3.935, "c": 7.687, "beta": 120.89}, "sites": [["Sn", "4i", 0.1555, 0, 0.259], ["O", "4i", 0.2089, 0, 0.5778], ["H", "4i", 0.1323, 0, 0.6012], ["Br", "4i", 0.4395, 0, 0.216]], "relaxed_in": "r²SCAN+rVV10", "starting_structure": "a calculated one, made by putting other elements into a structure from the Materials Project or the Crystallography Open Database and relaxing it with the learned potential PET-OMat"}, "ground_state": {"method": "r²SCAN+rVV10", "program": "dft", "energy_above_hull_meV_per_atom": 6, "magnetic_order": "none"}, "notes_on_the_results": {"notes": ["Without the coupling, neither edge is a threefold level that lies clear of the other bands, so no split-off energy is given."]}, "run_times": {"this_property": ["r²SCAN single point, 2 runs (8 atoms): 6 s (60 k-points) and 12 s (240 k-points) on 4 vCPUs (Intel Xeon).", "r²SCAN single point with band energies, 4 runs (8 atoms, 60 k-points): from 7 s (bands at 10 k-points) to 17 s (bands at 151 k-points) on 4 vCPUs (Intel Xeon), summing to 45 s.", "r²SCAN+SOC single point with band energies (8 atoms, 60 k-points, with a search for the band edges over many further k-points): 10 s on 16 vCPUs (Intel Xeon).", "Together these used 6.9 vCPU-minutes."]}}